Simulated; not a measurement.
{"formula": "Nb2ZnIn", "space_group": "I4/mmm", "property": "optical response and colour of a metal", "method": {"name": "r²SCAN", "program": "dft", "known_error": "In our tests on 21 metals, its reflectance near 633 nm missed the measured one by 4 percentage points in the median, but by 19 to 28 in copper, TiN and AuAl₂, and in an earlier test by 38 in VN."}, "notes": ["The spectrum is that of independent particles, without local fields or spin–orbit coupling. The free electrons' damping isn't calculated, but taken as 0.1 eV. The transitions between bands are smeared by 0.1 eV, and their lifetimes, which would smooth peaks and dips, are left out.", "A reflectance is a flat surface's at normal incidence, and the colour is that of its mirror reflection in daylight. They and ε are means over polarisations. The film is free-standing and has that mean ε, and the sunlight is AM1.5G. The sphere is far smaller than the wavelength, and a value for a range is a mean over photon energy. The dip is the lowest clear local minimum from 390 to 750 nm, and its place is only rough.", "The lowest plasmon is taken as the first energy at which ε₁ rises through zero with an ε₂ under 2, or under 5 if that zero is sharp. The strongest peak of energy loss can lie far higher. Over 8 eV ε₁ often grazes zero, so the plasmon can be many eV wide, and another zero could have counted. Its energy hasn't been tested against measurement."], "values": {"unscreened_plasma_energy_of_free_electrons_eV": 5.14, "least_unscreened_plasma_energy_over_polarisations_eV": 3.76, "polarisation_of_plasmon_and_onset": "across c", "lowest_plasmon_eV": 15.94, "interband_onset_eV": null, "reflectance_percent": {"450 nm": 49, "550 nm": 48, "633 nm": 50, "650 nm": 51}, "permittivity_at_633_nm": {"ε1": 2.4, "ε2": 19}, "dip_in_reflectance": {"wavelength_nm": 480, "reflectance_percent": 48}, "interband_ε2": {"0.5 eV": 45, "0.75 eV": 50, "1 eV": 29, "1.25 eV": 21, "1.5 eV": 19, "2 eV": 18, "3 eV": 21, "5 eV": 11}, "colour_CIELAB": {"L*": 75, "a*": 2, "b*": -1, "C*": 2}, "sunlight_absorbed_by_an_opaque_piece_percent": 42, "daylight_through_a_10_nm_film_percent": 25, "width_of_hyperbolic_range_eV": 0.0, "absorption_of_a_small_sphere_in_water_um2_per_um3": {"400 to 700 nm": 12, "700 to 1350 nm": 6.1}, "mean_interband_ε2_from_800_to_2500_nm": 33}, "structure": {"cell": {"a": 3.999, "c": 8.843}, "sites": [["Nb", "4d", 0, 0.5, 0.25], ["Zn", "2a", 0, 0, 0], ["In", "2b", 0, 0, 0.5]], "relaxed_in": "r²SCAN", "starting_structure": "a calculated one from the Alexandria database"}, "ground_state": {"method": "r²SCAN", "program": "dft", "energy_above_hull_meV_per_atom": 48, "magnetic_order": "none"}, "notes_on_the_results": {"notes": ["The free electrons' plasma energy is 5.14 eV (5.7 across c and 3.8 along c). The plasmon is given for light polarised across c, where the crystal conducts best. That polarisation's ε₁ first rises through zero at 1.78 eV, but with an ε₂ of 16 that is too damped to count as a plasmon. The lowest zero that is sharp, or has little loss, is the plasmon at 15.94 eV.", "Up to 8 eV, the mean ε₂ of the transitions between bands has local peaks of 52 at 0.6 eV, 22 at 3.1 eV and 13 at 6.4 eV. For light polarised across c, the ε₂ of the transitions between bands is already over 1 at 0.3 eV, the lowest energy that is looked at, so no onset is given. A clear window, in which it stays under 1 just above the plasmon, is looked for only where the plasmon lies under 5 eV.", "At 633 nm, depending on the polarisation, it reflects 48% across c and 55% along c, a contrast of 7 points.", "Between 0.5 and 5 eV, a small sphere of it in water absorbs with its most prominent peak at 4.37 eV, where its cross-section for each volume is 64 μm² per μm³ and ε is −3.3 + 6.2i for the polarisation that absorbs most. The sphere's plasmon needs ε₁ near −3.5 and a small ε₂.", "From 1.16 eV to 1.77 eV, ε₁ is negative for one polarisation and positive for another, and that is the widest of several such stretches. But to count as hyperbolic it has to be larger in size than ε₂ in both, and no such range is 0.05 eV wide. Within that stretch it comes nearest at 1.50 eV, where ε is −5.2 + 18i across c and 6.3 + 22i along c."]}, "run_times": {"this_property": ["r²SCAN single point with independent-particle optics (4 atoms, 864 k-points, 58 bands, k·p interpolation between the k-points): 38 s on 4 vCPUs (AMD EPYC)."]}}